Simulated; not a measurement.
{"series": "The resistance of the Σ7 (21-30)[0001] symmetric tilt boundary in hcp conductors", "what_changes": "the conductor, and with it any crystal structure and the boundary's lowest form, such as which element lies on its plane", "about": "These values are gathered from the members' own records, and the series may have further members that aren't given here. A pair of members is compared in the methods that have both. The methods disagree on it if two put it in opposite orders, each by more than any stated margin, and it's otherwise too close to tell if one is within that margin. Signs are counted likewise. A percentage is null where the mean size is within the margin. Agreement between methods doesn't show that they're right.", "quantities": [{"quantity": "the specific resistance at 300 K, in fΩ m²", "methods_and_checks": [{"for": ["Co (hcp)"], "about": "The resistance leaves out the perfect crystals' ballistic one. In a magnet each spin's resistance is found alone, and the two are combined in parallel. This method missed its lab check. As a share of what measured polycrystals show for each boundary crossed, which is itself uncertain by up to twofold, the median resistance of clean coincidence boundaries was about 90% in Al, 20% in Cu and 20% in Ni. Against less certain measurements it was about 50% in Au and 80% in Mo. Aluminium's coherent twin resisted 9 times as much as in its one measurement, in each of two programs. Earlier studies by this method missed too, as real boundaries in bulk metals resisted more than the calculated ones."}, {"for": ["Hf (hcp)", "Os (hcp)", "Re (hcp)"], "about": "Landauer transmission from plane-wave DFT, in r²SCAN, PBEsol, LAK (the meta-GGA of Lebeda, Aschebrock and Kümmel) and PBEsol+SOC (with spin–orbit coupling), across one flat, ordered boundary that r²SCAN relaxed from potentials' proposals. The resistance leaves out the perfect crystals' ballistic one. This method missed its lab check. As a share of what measured polycrystals show for each boundary crossed, which is itself uncertain by up to twofold, the median resistance of clean coincidence boundaries was about 90% in Al, 20% in Cu and 20% in Ni. Against less certain measurements it was about 50% in Au and 80% in Mo. Aluminium's coherent twin resisted 9 times as much as in its one measurement, in each of two programs. Earlier studies by this method missed too, as real boundaries in bulk metals resisted more than the calculated ones."}, {"for": ["Ru (hcp)", "Zr (hcp)"], "about": "Landauer transmission from plane-wave DFT, in r²SCAN, PBEsol and LAK (the meta-GGA of Lebeda, Aschebrock and Kümmel), across one flat, ordered boundary that r²SCAN relaxed from potentials' proposals. The resistance leaves out the perfect crystals' ballistic one. This method missed its lab check. As a share of what measured polycrystals show for each boundary crossed, which is itself uncertain by up to twofold, the median resistance of clean coincidence boundaries was about 90% in Al, 20% in Cu and 20% in Ni. Against less certain measurements it was about 50% in Au and 80% in Mo. Aluminium's coherent twin resisted 9 times as much as in its one measurement, in each of two programs. Earlier studies by this method missed too, as real boundaries in bulk metals resisted more than the calculated ones."}, {"for": ["Ti (hcp)"], "about": "Landauer transmission from plane-wave DFT, in r²SCAN, PBEsol and LDA, across one flat, ordered boundary that r²SCAN relaxed from potentials' proposals. The resistance leaves out the perfect crystals' ballistic one. This method missed its lab check. As a share of what measured polycrystals show for each boundary crossed, which is itself uncertain by up to twofold, the median resistance of clean coincidence boundaries was about 90% in Al, 20% in Cu and 20% in Ni. Against less certain measurements it was about 50% in Au and 80% in Mo. Aluminium's coherent twin resisted 9 times as much as in its one measurement, in each of two programs. Earlier studies by this method missed too, as real boundaries in bulk metals resisted more than the calculated ones."}], "members": [{"member": "Co (hcp)"}, {"member": "Hf (hcp)", "r²SCAN": 3.13, "PBEsol": 2.67, "LAK": 3.76, "PBEsol+SOC": 2.79}, {"member": "Os (hcp)", "note": "In the transmission's longer slab r²SCAN leaves a force of 0.11 eV/Å on a relaxed atom.", "r²SCAN": 1.5, "PBEsol": 1.47, "LAK": 1.67, "PBEsol+SOC": 1.55}, {"member": "Re (hcp)", "r²SCAN": 1.07, "PBEsol": 1.0, "LAK": 1.28, "PBEsol+SOC": 1.23}, {"member": "Ru (hcp)", "r²SCAN": 0.577, "PBEsol": 0.58, "LAK": 0.579}, {"member": "Ti (hcp)", "note": "Few or none of the search's random starts led straight to this form, so a lower one may well exist. The bicrystal in which it was searched was distorted even in its grains' middles, so thicker grains may have another form. In PBEsol and LDA: the program warned of lost moment.", "r²SCAN": 3.39, "PBEsol": 2.39, "LDA": 2.23}, {"member": "Zr (hcp)", "note": "Few or none of the search's random starts led straight to this form, so a lower one may well exist. The bicrystal in which it was searched was distorted even in its grains' middles, so thicker grains may have another form.", "r²SCAN": 2.43, "PBEsol": 2.26, "LAK": 2.75}]}]}